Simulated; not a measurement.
{"formula": "LiInSnF6", "space_group": "P-31c", "property": "effective masses", "method": {"name": "r²SCAN without spin–orbit coupling or phonons, as the bare bands' conductivity masses, averaged over each edge's carriers at 300 K", "program": "The DFT code and BoltzTraP2 26.3.1", "known_error": "In our tests against HSE06 with spin–orbit coupling, r²SCAN's mean masses were 8% off for the electrons of 12 semiconductors and 13% off for the holes of nine, which were mostly too light."}, "notes": ["A carrier's mass is the harmonic mean over directions.", "The distance to the next band is the least at one k-point, among the states within 0.1 eV of the edge.", "Coordinates of k are in the reciprocal axes of the conventional cell.", "The remaining notes are on the crystal's structure and ground state.", "The gap of a halide in r²SCAN is typically 25 to 35% too narrow, by our tests."], "structure": {"cell": {"a": 5.368, "c": 10.318}, "sites": [["Li", "2c", "1/3", "2/3", 0.25], ["In", "2d", "2/3", "1/3", 0.25], ["Sn", "2b", 0, 0, 0], ["F", "12i", 0.0061, 0.3617, 0.1407]], "relaxed_in": "r²SCAN", "starting_structure": "a calculated one from the Alexandria database"}, "values": {"electron_mass_mₑ": 0.65, "electron_masses_by_direction_mₑ": {"in the ab plane": 0.69, "along c": 0.57}, "electron_density_of_states_mass_mₑ": 0.64, "effective_density_of_conduction_states_at_300_K_per_cm3": 1.3e+19, "conduction_bottom_at": "Γ", "distance_to_the_next_conduction_band_eV": 1.09, "hole_mass_mₑ": 1.3, "hole_masses_by_direction_mₑ": {"in the ab plane": 1.4, "along c": 1.1}, "hole_density_of_states_mass_mₑ": 1.9, "effective_density_of_valence_states_at_300_K_per_cm3": 6.8e+19, "valence_top_at": "near k = (0.33, 0.33, 0.41)", "distance_to_the_next_valence_band_eV": 0.41}, "ground_state": {"method": "r²SCAN", "program": "dft", "energy_above_hull_meV_per_atom": 57, "magnetic_order": "none"}, "run_times": {"this_property": ["r²SCAN single point with band energies, 2 runs (18 atoms, 48 k-points): 8 s (bands at 1 k-point) and 16 s (bands at 35 k-points) on 4 vCPUs (Intel Xeon).", "r²SCAN single point with band energies, 4 runs (18 atoms, 48 k-points): from 7 s (bands at 170 k-points) to 49 s (bands at 320 k-points) on 16 vCPUs (AMD EPYC), summing to 89 s.", "BoltzTraP2, band interpolation and Boltzmann transport (18 atoms, 3 bands, 378 irreducible k-points): 4 s on 4 vCPUs (AMD EPYC).", "Together these used 26 vCPU-minutes."]}}